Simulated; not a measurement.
{"formula": "La6PdIn3", "space_group": "P2_1/m", "property": "plasma frequency and Fermi velocity", "method": {"name": "r²SCAN", "program": "The DFT code and BoltzTraP2 26.3.1", "known_error": "In our tests on 28 metals, its plasma frequencies missed the measured ones by 13% in the median and were mostly too high, most of all in the magnets Fe and FeSn, at 1.7 and 2.6 times the measured."}, "notes": ["BoltzTraP2 interpolated the bands from 5270 irreducible k-points. The sums over the Fermi surface are at 300 K, without spin–orbit coupling. The plasma frequency is Drude's, unscreened. All electrons are taken to have one mean free path λ, which isn't calculated. Correlations that make electrons heavier are left out."], "values": {"plasma_frequency_eV": 1.52, "rms_fermi_velocity_1e5_m_per_s": 1.74, "resistivity_times_mean_free_path_1e-16_ohm_m2": 40.7, "lowest_plasma_frequency_eV": 1.41, "highest_plasma_frequency_eV": 1.63, "resistivity_times_mean_free_path_along_best_axis_1e-16_ohm_m2": 35.4, "resistivity_times_mean_free_path_along_worst_axis_1e-16_ohm_m2": 46.1}, "structure": {"cell": {"a": 9.931, "b": 5.336, "c": 12.028, "beta": 106.31}, "sites": [["La", "2e", 0.0265, 0.25, 0.4141], ["La", "2e", 0.2697, 0.25, 0.0111], ["La", "2e", 0.3784, 0.25, 0.3593], ["La", "2e", 0.4141, 0.25, 0.6317], ["La", "2e", 0.6264, 0.25, 0.1537], ["La", "2e", 0.8402, 0.25, 0.8237], ["Pd", "2e", 0.5622, 0.25, 0.8872], ["In", "2e", 0.1313, 0.25, 0.7298], ["In", "2e", 0.7303, 0.25, 0.5222], ["In", "2e", 0.9596, 0.25, 0.121]], "relaxed_in": "r²SCAN", "starting_structure": "a calculated one from the Alexandria database"}, "ground_state": {"method": "r²SCAN", "program": "dft", "energy_above_hull_meV_per_atom": 69, "magnetic_order": "none"}, "notes_on_the_results": {"notes": ["The plasma frequency is 1.63 eV along b, 1.50 at 2° from the normal to the bc plane and 1.41 at 2° from c, with a root mean square of 1.52. On their own k-mesh, these sums have 0.89 states per eV and atom at the Fermi level.", "The resistivity times λ is 35.4 × 10⁻¹⁶ Ω m² along b, 42.0 at 11° from the normal to the bc plane and 46.1 at 11° from c, with a harmonic mean of 40.7."]}, "run_times": {"this_property": ["r²SCAN single point with band energies, 16 runs (20 atoms, 80 k-points): from 36 s (bands at 39 k-points) to 7.9 min (bands at 1,054 k-points) on 16 vCPUs, summing to 52 min.", "BoltzTraP2, band interpolation and Boltzmann transport, 5 runs (20 atoms, 13 bands): from 2 s (39 irreducible k-points) to 17 s (1,872 irreducible k-points) on 4 vCPUs (AMD EPYC), summing to 27 s.", "BoltzTraP2, band interpolation and Boltzmann transport (20 atoms, 13 bands, 5,270 irreducible k-points): 69 s on 32 vCPUs (Intel Xeon).", "Together these used 14 vCPU-hours."]}}